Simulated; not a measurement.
{"step": "SiH3Cl* → SiH3* + Cl*", "face": "NiSi₂(111)", "about": "Part of a network of reactions for the thermal atomic layer deposition of NiSi2 on itself. The slab was cut from the crystal at rev-vdW-DF2's lattice (a = 5.437 Å), and is 10.9 Å thick, with its lowest 50% of atoms held and Si outermost. In rev-vdW-DF2 it had the lowest surface energy of 18 endings of 9 low-index faces that aren't polar, each in its smallest cell, at chemical potentials midway between those of the film's equilibria with its two neighbouring solids. In rev-vdW-DF2's tests of this slab with Cl, CO and an adatom, a finer k-mesh than the energies' moved an energy of adsorption by up to 0.02 eV (2.5%), a wider cell (where the site was the same) by 0.009 eV (1.1%), and more held layers by 0.01 eV (1.2%), where the percentages are of those energies' mean size.", "method": "Plane-wave PAW DFT in our DFT code. rev-vdW-DF2 made the structures and vibrations, from starts that learned potentials proposed, and r²SCAN+rVV10, optB88-vdW and RPBE are single points on those structures. optB88-vdW is close kin to rev-vdW-DF2, so their agreement shows little, and RPBE has no dispersion, so it binds large fragments too weakly. A star marks what is adsorbed. Each fragment is alone in its cell on a clean face, where a film that grows is crowded and rough. Energies are electronic, with no zero-point energy unless they say so. The slab is Ni36Si72, with its lowest 54 atoms held, in a cell of 1.15 nm² by 30 Å, with a dipole correction. Its k-mesh is 2×2 shifted for structures and 3×3 shifted for energies, which are extrapolated from a Gaussian smearing of 0.2 eV. Each energy had a search for lower electronic states. rev-vdW-DF2's also tested for a magnet, and the other methods have spin only where it found one. Wavenumbers are with the slab held still, so by the reduced mass the stretch of a bond to one of its atoms is too low, by up to about half where that atom is much the lighter. Reactants and products are each at their lowest found, and apart, from runs that aren't among those timed here. For a metal complex that any cycle doses, a whole silane, H2, O2, O3 and N2O, that is only among the forms in which it lands from the gas. Free molecules and solids were relaxed in rev-vdW-DF2 too, in cells and meshes of their own, and each method has one cutoff for them and the slab. Atoms count as bonded within 1.22 times the sum of their covalent radii plus 0.1 Å, and hollows of different stacking aren't told apart.", "search": "The learned potential PET-MAD began 18 scans and 40 guesses with the bonds half made, and refined the lowest, which it also tried at 24 other places. Another learned potential climbed from 32 copies of the lowest tops. DFT tried 2 of the lowest paths, and a lower one may exist. Moves between sites and conformers are taken to be faster than the step. One calculator jumped between all these structures, which is the likely cause of any warning on its trajectory's energy.", "known_errors": ["Against 15 barriers of small molecules on Ru, Rh, Ir and NiAl, derived from measurements (three are those of functionals that match molecular beams, one of them RPBE), the mean absolute error was 0.41 eV (46% of the mean size) in rev-vdW-DF2, 0.50 (55%) in r²SCAN+rVV10, 0.35 (39%) in optB88-vdW and 0.16 (18%) in RPBE. On average rev-vdW-DF2 put the 7 from the gas 0.56 eV (77%) too low, the 5 splittings on the surface 0.29 eV (31%) too low and the 3 recombinations 0.28 eV (22%) too high. In rev-vdW-DF2, 29 differences between them of over 0.2 eV (0.87 on average) were 58% off, and 86% had the right sign. So rev-vdW-DF2 missed our pass mark (0.2 eV and 25%, with differences under 50% off and 85% right in sign). RPBE met it. Trends between faces are barely tested. No measured case had a halogen, a precursor or a large ligand, or was on Mo or a silicide.", "A random 162 steps were searched again on PET-MAD alone, about three times as hard and from another seed. In rev-vdW-DF2 its top was over 0.1 eV lower (about 14% of a typical barrier) in 24, and that much higher in 11. Only 10 of the lower ones were converged saddles that lead to the products, and those were at most 0.5 eV lower.", "As a test of the program alone, VASP made r²SCAN+rVV10 single points on the same structures for 1099 steps of smaller fragments without spin. Its barriers differed from our DFT code's by a mean 0.004 eV (0.6% of their mean size), and by at most 0.03."], "outcome": "The top is a saddle that was converged on DFT's forces, with a negative curvature along its mode. DFT relaxations from its two sides gave the structures before and after it. Those could stop at 0.05 eV/Å, so either may be a shelf and no true minimum.", "top_above_the_reactants_eV": {"rev-vdW-DF2": 0.55, "r²SCAN+rVV10": 0.61, "optB88-vdW": 0.62, "RPBE": 0.76, "range": "0.21 eV, 33% of their mean size (0.07 eV without RPBE)"}, "top_above_the_free_molecule_eV": {"rev-vdW-DF2": 0.26, "r²SCAN+rVV10": 0.31, "optB88-vdW": 0.25, "RPBE": 0.91, "range": "0.66 eV, 153% of their mean size (0.06 eV without RPBE)", "signs": "agree"}, "reaction_energy_eV": {"rev-vdW-DF2": -0.89, "r²SCAN+rVV10": -1.07, "optB88-vdW": -0.88, "RPBE": -0.76, "range": "0.31 eV, 34% of their mean size (0.19 eV without RPBE)", "signs": "agree"}, "rates": {"about": "By transition-state theory, at kT/h over the highest in free energy of the top and the two sides, with no tunnelling, diffusion or count of equivalent paths. Where two fragments meet, a constant is per site, and is to be multiplied by both coverages. The adsorbate's atoms vibrate harmonically on a rigid slab, with imaginary modes and those under 50 cm⁻¹ raised to that, which understates the entropy of what is loosely bound.", "°C": [200, 300, 400], "forward": {"rev-vdW-DF2_zero_point_change_to_the_top_eV": -0.04, "rev-vdW-DF2_prefactor_over_the_top_at_300_°C_per_s": "2.3e+11", "log10_rate_constant_per_s": {"rev-vdW-DF2": [5.9, 6.9, 7.5], "r²SCAN+rVV10": [5.3, 6.3, 7.1], "optB88-vdW": [5.2, 6.3, 7.0], "RPBE": [3.6, 5.0, 5.9], "range": [2.3, 1.9, 1.6], "range_without_RPBE": [0.7, 0.6, 0.5]}}, "backward": {"rev-vdW-DF2_zero_point_change_to_the_top_eV": -0.01, "rev-vdW-DF2_prefactor_over_the_top_at_300_°C_per_s": "7.9e+11", "log10_rate_constant_per_s": {"rev-vdW-DF2": [-3.4, -0.7, 1.1], "r²SCAN+rVV10": [-5.9, -2.8, -0.6], "optB88-vdW": [-3.9, -1.2, 0.8], "RPBE": [-4.3, -1.5, 0.5], "range": [2.5, 2.1, 1.7], "range_without_RPBE": [2.5, 2.1, 1.7]}}, "from_the_gas": {"about": "Of an ideal gas that is trapped at every collision, and then either leaves or takes this step, on 15 sites a nm².", "collisions_per_site_and_s_at_10_Pa": [9900.0, 9000.0, 8300.0], "log10_chance_per_collision": {"rev-vdW-DF2": [-6.4, -5.8, -5.4], "r²SCAN+rVV10": [-7.0, -6.3, -5.8], "optB88-vdW": [-6.4, -5.8, -5.4], "RPBE": [-13.4, -11.6, -10.3], "range": [7.0, 5.8, 4.9], "range_without_RPBE": [0.6, 0.5, 0.4]}}}, "in_rev-vdW-DF2": {"apart": {"SiH3Cl*": "no bond to the slab", "Cl*": "Cl to 1 Si", "SiH3*": "Si to 1 Si"}, "along_the_path": {"before": {"eV_against_the_top_on_the_structures_mesh": -0.54, "parting_Si1–Cl5_Å": 2.08, "bonded": "no bond to the slab"}, "top": {"eV_against_the_top_on_the_structures_mesh": 0.0, "parting_Si1–Cl5_Å": 2.26, "bonded": "Si to 1 Si; Cl to 1 Si"}, "after": {"eV_against_the_top_on_the_structures_mesh": -1.41, "parting_Si1–Cl5_Å": 4.05, "bonded": "Si to 1 Si; Cl to 1 Si"}}, "at_the_top": {"bonds_to_the_slab_Å": {"Si1–Si(s)": [2.68], "Cl5–Si(s)": [2.63]}, "own_bonds_Å": {"Si1–H2": 1.53, "Si1–H3": 1.49, "Si1–H4": 1.49, "Si1–Cl5": 2.26}, "bader_charge_e": -0.19, "bader_charges_e": {"Si1": 2.35, "H2": -0.6, "H3": -0.63, "H4": -0.64, "Cl5": -0.67}, "work_function_eV": {"clean": 4.74, "with_it": 4.86}, "largest_move_of_a_slab_atom_Å": 0.1, "wavenumbers_cm-1": "133i 48 66 118 154 260 368 577 689 761 817 959 1764 2097 2147", "structure_Å": "Si1 0.00 0.00 2.30; H2 -1.21 0.34 1.43; H3 1.38 -0.58 2.34; H4 -0.22 0.79 3.55; Cl5 -0.94 -2.03 2.64; Si(s) 0.90 1.21 0.09; Si(s) -1.00 -2.17 0.02"}}, "notes": ["SiH3Cl* is taken as it lands from the gas, with no full bond from its Si to the slab. A form with one may be much lower, and may be the one in which it lands on another face.", "In RPBE the reactant lies above the free molecule at this structure, so that method's rates here mean little."], "run_times": ["a search for a fragment's poses with the learned potential PET-MAD (113 atoms): 447 s on 16 vCPUs (AMD EPYC).", "a search for a step's saddles with the learned potential PET-MAD (113 atoms): 1,558 s on 16 vCPUs (AMD EPYC).", "rev-vdW-DF2 search for a saddle and its ends in our DFT code, with the learned potential PET-MAD choosing the steps (113 atoms): 941 s on 16 vCPUs (AMD EPYC).", "rev-vdW-DF2 relaxation of a slab in our DFT code (108 atoms): 33 s on 16 vCPUs (AMD EPYC).", "rev-vdW-DF2 single point on a slab in our DFT code, with a search for lower electronic states, 3 runs (108 to 113 atoms): 26 to 417 s each on 16 vCPUs (AMD EPYC).", "r²SCAN+rVV10 single point on a slab in our DFT code, with a search for lower electronic states, 2 runs (108 to 113 atoms): 143 to 154 s each on 16 vCPUs (AMD EPYC).", "optB88-vdW single point on a slab in our DFT code, with a search for lower electronic states, 2 runs (108 to 113 atoms): 47 to 57 s each on 16 vCPUs (AMD EPYC).", "RPBE single point on a slab in our DFT code, with a search for lower electronic states, 2 runs (108 to 113 atoms): 34 to 50 s each on 16 vCPUs (AMD EPYC).", "searches for saddles and their ends with a learned potential, and not DFT (113 atoms): 18 s on one shared H100.", "rev-vdW-DF2 force constants of an adsorbate by finite differences in our DFT code (113 atoms): 412 s on 16 vCPUs (AMD EPYC)."]}